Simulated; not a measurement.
{"formula": "W", "space_group": "Im-3m", "property": "sound speeds, the Debye temperature, and rough estimates of the thermal conductivity", "method": {"name": "Christoffel's equation for sound, starting from the crystal as relaxed in LDA", "program": "dft", "run_in": "LDA", "by_quantity": ["Debye temperature, longitudinal speed of sound, transverse speed of sound: LDA, from the elastic constants"], "in_general": "The elastic constants, from strained cells in the ground state's own method, give the speeds and the Debye temperature. Cahill's model gives the conductivity of a glass, and Slack's formula a rough one for the crystal, with no scattering calculated and the anharmonicity guessed from Poisson's ratio. In our test on 51 measured crystals, with r²SCAN's elastic constants, Slack's was typically off by a factor of 2.6, either way. The ground state's own program gives the stresses. Our own scripts fit the elastic constants to them, and apply the published formulas."}, "values": {"longitudinal_sound_speed_of_a_polycrystal_in_km/s": 5.28, "shear_sound_speed_of_a_polycrystal_in_km/s": 2.85, "Debye_mean_of_the_sound_speeds_in_km/s": 3.18, "highest_sound_speed_in_any_direction_in_km/s": 5.38, "lowest_sound_speed_in_any_direction_in_km/s": 2.76, "acoustic_impedance_of_a_polycrystal_in_MRayl": 104.7, "Debye_temperature_from_the_elastic_constants_in_K": 380, "least_lattice_thermal_conductivity_at_300_K_by_Cahill's_model_in_W/(m_K)": 0.88, "lattice_thermal_conductivity_at_300_K_by_Slack's_formula_in_W/(m_K)": null}, "structure": {"cell": {"a": 3.135}, "sites": [["W", "2a", 0, 0, 0]], "relaxed_in": "LDA", "starting_structure": "a measured one from the Crystallography Open Database"}, "notes_on_the_results": {"notes": ["Sound, from the elastic constants by the DFT code's LDA: in a polycrystal 5.28 km/s lengthwise and 2.85 in shear, from a bulk modulus of 339 GPa, a shear modulus of 161 GPa and a density of 19.82 g/cm³. Its acoustic impedance is 104.7 MRayl.", "The three waves' speeds in km/s are 5.38, 2.76 and 2.76 along a. Over all directions they range from 2.76 to 5.38.", "Debye temperature: 380 K, from a mean speed of 3.18 km/s, which is over the single crystal's directions and weights the slowest waves most.", "Cahill's model gives 0.88 W/(m K) at 300 K for the conductivity that its lattice would have as a glass, which is roughly the least that it could have.", "In LDA it is a metal, whose electrons carry and scatter heat, so Slack's estimate is left out."]}, "run_times": {"this_calculation": ["LDA relaxation in a fixed cell for the elastic constants, 2 runs (1 atom, 30×30×30 k-mesh, 1 step): 6 to 11 s each on 4 vCPUs."]}}